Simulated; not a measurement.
{"series": "surface segregation, as the dopant changes (crystal: Si; face: (111); cover: H)", "what_changes": "the dopant", "about": "These values are gathered from the members' own records, and the series may have further members that aren't given here. A pair of members is compared in the methods that have both. The methods disagree on it if two put it in opposite orders, each by more than any stated margin, and it's otherwise too close to tell if one is within that margin. Signs are counted likewise. A percentage is null where the mean size is within the margin. Agreement between methods doesn't show that they're right.", "quantities": [{"quantity": "the segregation energy from a deep layer to the lowest site in the outermost layer of the atoms that it replaces, with any cover left in place, in eV", "methods_and_checks": ["Plane-wave PAW DFT on slabs in the DFT code, with no zero-point terms. The structures were relaxed with r²SCAN+rVV10, and any other method is a single point on those. This sort of step missed our check against measurements. Against 6 measured segregation enthalpies on Si(001) and Ge(001), r²SCAN+rVV10 was off by 0.29 eV on average (53% of their mean size), and too low in 4. On the same structures the error was 0.30 eV (53%) in HSE06-D3(BJ), 0.26 eV (47%) in rev-vdW-DF2, 0.28 eV (51%) in RPBE. Of 9 differences over 0.3 eV between those cases, r²SCAN+rVV10 had the right sign in 8, and was off by 0.39 eV (72%) on average. The references are all one laboratory's, from growth that may not have reached equilibrium, and no compound was checked. RPBE has no dispersion term, so can put a state that dispersion binds, as it does a large adsorbed molecule, far too high. The methods' agreement is therefore also counted without it. "], "members": [{"member": "Al", "r²SCAN+rVV10": 0.1, "HSE06-D3(BJ)": 0.09, "rev-vdW-DF2": 0.09, "RPBE": 0.12}, {"member": "As", "r²SCAN+rVV10": 0.38, "HSE06-D3(BJ)": 0.39, "rev-vdW-DF2": 0.37, "RPBE": 0.36}, {"member": "Bi", "r²SCAN+rVV10": 0.53, "HSE06-D3(BJ)": 0.6, "rev-vdW-DF2": 0.48, "RPBE": 0.49}, {"member": "C", "r²SCAN+rVV10": -0.89, "HSE06-D3(BJ)": -0.96, "rev-vdW-DF2": -0.83, "RPBE": -0.96}, {"member": "Ga", "r²SCAN+rVV10": 0.26, "HSE06-D3(BJ)": 0.23, "rev-vdW-DF2": 0.22, "RPBE": 0.22}, {"member": "Ge", "r²SCAN+rVV10": 0.12, "HSE06-D3(BJ)": 0.12, "rev-vdW-DF2": 0.11, "RPBE": 0.11}, {"member": "In", "r²SCAN+rVV10": 0.05, "HSE06-D3(BJ)": 0.05, "rev-vdW-DF2": 0.01, "RPBE": 0.0}, {"member": "N", "note": "Its own record lists a doubt. The program warned of one of its states in rev-vdW-DF2.", "r²SCAN+rVV10": -0.81, "HSE06-D3(BJ)": -0.89}, {"member": "P", "r²SCAN+rVV10": 0.17, "HSE06-D3(BJ)": 0.16, "rev-vdW-DF2": 0.18, "RPBE": 0.13}, {"member": "Pb", "r²SCAN+rVV10": 0.17, "HSE06-D3(BJ)": 0.22, "rev-vdW-DF2": 0.14, "RPBE": 0.13}, {"member": "S", "note": "Its own record lists a doubt.", "r²SCAN+rVV10": -0.19, "HSE06-D3(BJ)": -0.38, "rev-vdW-DF2": -0.2, "RPBE": -0.28}, {"member": "Sb", "r²SCAN+rVV10": 0.47, "HSE06-D3(BJ)": 0.51, "rev-vdW-DF2": 0.44, "RPBE": 0.45}, {"member": "Sn", "r²SCAN+rVV10": 0.11, "HSE06-D3(BJ)": 0.13, "rev-vdW-DF2": 0.09, "RPBE": 0.09}, {"member": "Te", "note": "Its own record lists a doubt.", "r²SCAN+rVV10": 0.99, "HSE06-D3(BJ)": 0.98, "rev-vdW-DF2": 0.94, "RPBE": 0.99}]}, {"quantity": "the segregation energy from a deep layer to the lowest site in the second outermost layer of the atoms that it replaces, with any cover left in place, in eV", "methods_and_checks": ["Plane-wave PAW DFT on slabs in the DFT code, with no zero-point terms. The structures were relaxed with r²SCAN+rVV10, and any other method is a single point on those. This sort of step missed our check against measurements. Against 6 measured segregation enthalpies on Si(001) and Ge(001), r²SCAN+rVV10 was off by 0.29 eV on average (53% of their mean size), and too low in 4. On the same structures the error was 0.30 eV (53%) in HSE06-D3(BJ), 0.26 eV (47%) in rev-vdW-DF2, 0.28 eV (51%) in RPBE. Of 9 differences over 0.3 eV between those cases, r²SCAN+rVV10 had the right sign in 8, and was off by 0.39 eV (72%) on average. The references are all one laboratory's, from growth that may not have reached equilibrium, and no compound was checked. RPBE has no dispersion term, so can put a state that dispersion binds, as it does a large adsorbed molecule, far too high. The methods' agreement is therefore also counted without it. "], "members": [{"member": "Al", "r²SCAN+rVV10": 0.1, "HSE06-D3(BJ)": 0.1, "rev-vdW-DF2": 0.09, "RPBE": 0.11}, {"member": "As", "r²SCAN+rVV10": 0.06, "HSE06-D3(BJ)": 0.07, "rev-vdW-DF2": 0.06, "RPBE": 0.07}, {"member": "Bi", "r²SCAN+rVV10": 0.1, "HSE06-D3(BJ)": 0.17, "rev-vdW-DF2": 0.09, "RPBE": 0.1}, {"member": "C", "r²SCAN+rVV10": -0.65, "HSE06-D3(BJ)": -0.69, "rev-vdW-DF2": -0.6, "RPBE": -0.6}, {"member": "Ga", "r²SCAN+rVV10": 0.12, "HSE06-D3(BJ)": 0.12, "rev-vdW-DF2": 0.1, "RPBE": 0.11}, {"member": "Ge", "r²SCAN+rVV10": 0.0, "HSE06-D3(BJ)": 0.01, "rev-vdW-DF2": 0.0, "RPBE": 0.0}, {"member": "In", "r²SCAN+rVV10": -0.02, "HSE06-D3(BJ)": 0.01, "rev-vdW-DF2": -0.04, "RPBE": -0.03}, {"member": "N", "note": "Its own record lists a doubt.", "r²SCAN+rVV10": -0.67, "HSE06-D3(BJ)": -0.68, "rev-vdW-DF2": -0.59, "RPBE": -0.58}, {"member": "P", "r²SCAN+rVV10": -0.02, "HSE06-D3(BJ)": -0.03, "rev-vdW-DF2": -0.02, "RPBE": -0.02}, {"member": "Pb", "r²SCAN+rVV10": -0.07, "HSE06-D3(BJ)": 0.0, "rev-vdW-DF2": -0.08, "RPBE": -0.07}, {"member": "S", "note": "Its own record lists a doubt.", "r²SCAN+rVV10": 0.06, "HSE06-D3(BJ)": 0.02, "rev-vdW-DF2": 0.11, "RPBE": 0.13}, {"member": "Sb", "r²SCAN+rVV10": 0.12, "HSE06-D3(BJ)": 0.17, "rev-vdW-DF2": 0.11, "RPBE": 0.12}, {"member": "Sn", "r²SCAN+rVV10": -0.04, "HSE06-D3(BJ)": 0.0, "rev-vdW-DF2": -0.05, "RPBE": -0.04}, {"member": "Te", "note": "Its own record lists a doubt.", "r²SCAN+rVV10": -0.43, "HSE06-D3(BJ)": -0.43, "rev-vdW-DF2": -0.48, "RPBE": -0.62}], "agreement": {"margin": 0.03, "all methods but RPBE": {"on_each_member's_sign": {"agree": 8, "disagree": 0, "too_close_to_tell": 6}, "on_each_pair's_order": {"agree": 63, "disagree": 1, "too_close_to_tell": 27}}, "all methods": {"on_each_member's_sign": {"agree": 8, "disagree": 0, "too_close_to_tell": 6}, "on_each_pair's_order": {"agree": 61, "disagree": 2, "too_close_to_tell": 28}}, "HSE06-D3(BJ) against r²SCAN+rVV10": {"on_each_member's_sign": {"agree": 8, "disagree": 0, "too_close_to_tell": 6}, "on_each_pair's_order": {"agree": 68, "disagree": 0, "too_close_to_tell": 23}, "mean_difference": 0.0129, "mean_absolute_difference_as_percent_of_the_mean_size": 15.4, "mean_absolute_difference_in_changes_between_members_as_percent_of_their_mean_size": 14.6}, "rev-vdW-DF2 against r²SCAN+rVV10": {"on_each_member's_sign": {"agree": 11, "disagree": 0, "too_close_to_tell": 3}, "on_each_pair's_order": {"agree": 71, "disagree": 0, "too_close_to_tell": 20}, "mean_difference": 0.00286, "mean_absolute_difference_as_percent_of_the_mean_size": 13.0, "mean_absolute_difference_in_changes_between_members_as_percent_of_their_mean_size": 12.7}, "RPBE against r²SCAN+rVV10": {"on_each_member's_sign": {"agree": 11, "disagree": 0, "too_close_to_tell": 3}, "on_each_pair's_order": {"agree": 70, "disagree": 1, "too_close_to_tell": 20}, "mean_difference": 0.00143, "mean_absolute_difference_as_percent_of_the_mean_size": 17.9, "mean_absolute_difference_in_changes_between_members_as_percent_of_their_mean_size": 20.3}}}, {"quantity": "the segregation energy from a deep layer to a bare top site, whose covering atom goes to the gas as half a molecule, in eV", "methods_and_checks": ["Plane-wave PAW DFT on slabs in the DFT code, with no zero-point terms. The structures were relaxed with r²SCAN+rVV10, and any other method is a single point on those. This sort of step missed our check against measurements. Against 6 measured segregation enthalpies on Si(001) and Ge(001), r²SCAN+rVV10 was off by 0.29 eV on average (53% of their mean size), and too low in 4. On the same structures the error was 0.30 eV (53%) in HSE06-D3(BJ), 0.26 eV (47%) in rev-vdW-DF2, 0.28 eV (51%) in RPBE. Of 9 differences over 0.3 eV between those cases, r²SCAN+rVV10 had the right sign in 8, and was off by 0.39 eV (72%) on average. The references are all one laboratory's, from growth that may not have reached equilibrium, and no compound was checked. RPBE has no dispersion term, so can put a state that dispersion binds, as it does a large adsorbed molecule, far too high. The methods' agreement is therefore also counted without it. "], "members": [{"member": "Al", "r²SCAN+rVV10": 0.11, "HSE06-D3(BJ)": -0.17, "rev-vdW-DF2": 0.17, "RPBE": 0.16}, {"member": "As", "r²SCAN+rVV10": -0.7, "HSE06-D3(BJ)": -0.68, "rev-vdW-DF2": -0.73, "RPBE": -0.9}, {"member": "Bi", "r²SCAN+rVV10": -1.37, "HSE06-D3(BJ)": -1.28, "rev-vdW-DF2": -1.4, "RPBE": -1.56}, {"member": "Ga", "r²SCAN+rVV10": 0.05, "HSE06-D3(BJ)": -0.25, "rev-vdW-DF2": 0.07, "RPBE": 0.0}, {"member": "In", "r²SCAN+rVV10": -0.08, "HSE06-D3(BJ)": -0.34, "rev-vdW-DF2": -0.04, "RPBE": -0.1}, {"member": "N", "note": "Its own record lists a doubt.", "r²SCAN+rVV10": -1.0, "HSE06-D3(BJ)": -0.93, "rev-vdW-DF2": -1.09, "RPBE": -1.3}, {"member": "P", "r²SCAN+rVV10": -0.52, "HSE06-D3(BJ)": -0.53, "rev-vdW-DF2": -0.53, "RPBE": -0.73}, {"member": "S", "note": "Its own record lists a doubt.", "r²SCAN+rVV10": -1.29, "HSE06-D3(BJ)": -1.31, "rev-vdW-DF2": -1.26, "RPBE": -1.43}, {"member": "Sb", "r²SCAN+rVV10": -0.94, "HSE06-D3(BJ)": -0.85, "rev-vdW-DF2": -0.99, "RPBE": -1.13}, {"member": "Te", "note": "Its own record lists a doubt.", "r²SCAN+rVV10": -1.54, "HSE06-D3(BJ)": -1.53, "rev-vdW-DF2": -1.46, "RPBE": -1.56}], "agreement": {"margin": 0.03, "all methods but RPBE": {"on_each_member's_sign": {"agree": 8, "disagree": 2}, "on_each_pair's_order": {"agree": 44, "disagree": 0, "too_close_to_tell": 1}}, "all methods": {"on_each_member's_sign": {"agree": 8, "disagree": 2}, "on_each_pair's_order": {"agree": 43, "disagree": 0, "too_close_to_tell": 2}}, "HSE06-D3(BJ) against r²SCAN+rVV10": {"on_each_member's_sign": {"agree": 8, "disagree": 2}, "on_each_pair's_order": {"agree": 44, "disagree": 0, "too_close_to_tell": 1}, "mean_difference": -0.059, "mean_absolute_difference_as_percent_of_the_mean_size": 15.1, "mean_absolute_difference_in_changes_between_members_as_percent_of_their_mean_size": 24.3}, "rev-vdW-DF2 against r²SCAN+rVV10": {"on_each_member's_sign": {"agree": 10, "disagree": 0}, "on_each_pair's_order": {"agree": 45, "disagree": 0}, "mean_difference": 0.002, "mean_absolute_difference_as_percent_of_the_mean_size": 5.8, "mean_absolute_difference_in_changes_between_members_as_percent_of_their_mean_size": 8.8}, "RPBE against r²SCAN+rVV10": {"on_each_member's_sign": {"agree": 9, "disagree": 0, "too_close_to_tell": 1}, "on_each_pair's_order": {"agree": 44, "disagree": 0, "too_close_to_tell": 1}, "mean_difference": -0.127, "mean_absolute_difference_as_percent_of_the_mean_size": 18.0, "mean_absolute_difference_in_changes_between_members_as_percent_of_their_mean_size": 18.0}}}]}